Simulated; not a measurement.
{"formula": "V2C", "space_group": "Pbcn", "property": "relaxed structure and ground state", "method": {"name": "PBEsol", "program": "dft", "in_general": "The crystal is relaxed with density functional theory in a plane-wave PAW code, using PBEsol, a GGA functional, with spin. DFT starts from a learned potential's guess (PET-MAD or PET-OMat) where that lies near the starting structure, and from the starting structure too where the guess goes far. A few collinear magnetic orders are tried wherever a moment survives, and the relaxation keeps the starting symmetry unless such an order lowers it. All this is at 0 K, for perfectly ordered crystals, without zero-point energy, spin–orbit coupling, a Hubbard U or long-range dispersion forces."}, "values": {"volume_Å3_per_atom": 10.61, "density_g_per_cm3": 5.94, "formation_energy_eV_per_atom": -0.542, "band_gap_eV": 0.0, "magnetic_order": "none"}, "structure": {"cell": {"a": 4.506, "b": 5.674, "c": 4.981}, "sites": [["V", "8d", 0.2455, 0.1181, 0.0766], ["C", "4c", 0, 0.3731, 0.25]], "relaxed_in": "PBEsol", "starting_structure": "a measured one from the Crystallography Open Database", "before_relaxation": {"space_group": "Pbcn", "cell": {"a": 4.567, "b": 5.744, "c": 5.026}, "sites": [["V", "8d", 0.247, 0.132, 0.079], ["C", "4c", 0, 0.38, 0.25]]}}, "measured": ["Measured at an unlisted temperature: a = 4.567 Å, b = 5.744 Å and c = 5.026 Å (Dopovidi Akademii Nauk Ukrains'koi RSR, Seriya A: Fiziko-Matematichni Ta Tekhnichni Nauki 41, 387, 1979; COD 1533881). The relaxed volume is 3.4% smaller. In the measured cell, the relaxed fractional coordinates put every atom within 0.09 Å of its measured place."], "notes_on_the_results": {"notes": ["Relaxed V₂C: space group Pbcn, 12 atoms in the primitive cell, 10.61 Å³ per atom, 5.94 g/cm³", "Neighbours: V has 3 C (1 at 1.99, 1 at 2.00 and 1 at 2.02 Å) and 12 V at 2.70 to 2.91 Å. C has 6 V (2 at 1.99, 2 at 2.00 and 2 at 2.02 Å) [CV₆ octahedron].", "Formation energy: −0.542 eV per atom, from bcc V (space group Im-3m) and graphite (space group P6_3/mmc).", "Magnetism: no moments. No lower state came from starting with parallel or opposed spins.", "Band gap (PBEsol): none, so it is a metal. The density of states at the Fermi level, averaged over about 0.1 eV, is 0.51 per eV per atom."]}, "run_times": {"this_calculation": ["PBEsol single point, 10 runs (12 atoms): from 9 s (72 k-points, spin-polarised) to 32 s (252 k-points, spin-polarised, light settings) on 4 vCPUs (AMD EPYC), summing to 3.0 min.", "PBEsol relaxation (12 atoms, 300 k-points, 6 steps): 7 s on 16 vCPUs (Intel Xeon).", "PBEsol single point with band energies (12 atoms, 360 k-points, bands at 305 k-points): 6 s on 16 vCPUs (AMD EPYC).", "Together these used 15 vCPU-minutes."]}}